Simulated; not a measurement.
{"formula": "MoS2", "space_group": "P-6m2", "property": "infrared spectrum", "method": {"name": "r²SCAN+rVV10, from the harmonic vibrations at Γ and the Born charges, with the response to a field in r²SCAN", "program": "dft", "known_error": "In our tests of r²SCAN on 200 measured infrared and Raman lines of 41 crystals, half of the frequencies were within 1.6% and nine in ten within 7%, soft ones worst, but no intensity was compared with a measurement."}, "notes": ["Only a few kinds of bond are examined in naming a mode's motion, so it may also stretch others.", "The lines are at their harmonic, transverse frequencies. Stability away from Γ wasn't calculated. Intensities are areas, averaged over directions and for a mole of the formula as it's written. A relative one has the largest as 100, and is null where symmetry forbids the line. Brackets give the direction of the field that is absorbed. Only the main shares of the kinetic energy are given.", "The remaining notes are on the crystal's structure and ground state.", "The gap in r²SCAN+rVV10 is typically 20 to 30% too narrow, by our tests."], "caution": "Some of these results are doubtful; see the notes after them.", "values": {"infrared_active_lines": 2, "strongest_line_cm-1": 385, "its_intensity_km_per_mol": 37.9, "total_intensity_km_per_mol": 39.7, "highest_polar_longitudinal_frequency_cm-1": 472, "lines": [{"frequency_cm-1": 284, "symmetry": "E″", "relative_intensity": null, "raman_active": true, "kinetic_energy": "S 100%"}, {"frequency_cm-1": 385, "symmetry": "E′ (⊥ c)", "relative_intensity": 100, "raman_active": true, "kinetic_energy": "S 60%, Mo 40%"}, {"frequency_cm-1": 414, "symmetry": "A1′", "relative_intensity": null, "raman_active": true, "kinetic_energy": "S 100%"}, {"frequency_cm-1": 471, "symmetry": "A2″ (∥ c)", "relative_intensity": 5, "raman_active": false, "kinetic_energy": "S 60%, Mo 40%", "motion": "stretches Mo–S"}]}, "structure": {"cell": {"a": 3.171, "c": 6.81}, "sites": [["Mo", "1a", 0, 0, 0], ["S", "2h", "1/3", "2/3", 0.2285]], "relaxed_in": "r²SCAN+rVV10", "starting_structure": "a calculated one from the Alexandria database"}, "ground_state": {"method": "r²SCAN+rVV10", "program": "dft", "energy_above_hull_meV_per_atom": 25, "magnetic_order": "none"}, "notes_on_the_results": {"notes": ["By symmetry, the optical modes are A1′ + E″, seen in Raman spectra alone; A2″, seen in infrared spectra alone; and E′, seen in both Raman and infrared spectra.", "The Born charges, as means over directions and each element's atoms, are −0.66 for Mo and 0.33 for S. A line's dipole needn't follow from the mean Born charges, since their principal values run from −0.86 to −0.26 for Mo.", "In this method a strain lowers the structure's energy, so it is mechanically unstable, and these values are for it undistorted.", "The remaining notes are on the crystal's structure and ground state.", "The crystal lies 25 meV per atom above another structure of this formula, a measured one (COD 1531960) in space group P6_3/mmc."]}, "run_times": {"this_property": ["r²SCAN+rVV10 finite-difference Γ-point phonons with their ground state (3 atoms, 324 k-points): 28 s on 4 vCPUs (Intel Xeon).", "r²SCAN DFPT permittivity and Born charges with their ground state (3 atoms, 324 k-points, further k-points of its own for the field's response): 11 s on 4 vCPUs (AMD EPYC).", "Together these used 2.6 vCPU-minutes."]}}